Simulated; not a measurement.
{"formula": "Sr2Zn2Ga3", "space_group": "C2/m", "property": "plasma frequency and Fermi velocity", "method": {"name": "r²SCAN", "program": "The DFT code and BoltzTraP2 26.3.1", "known_error": "In our tests on 28 metals, its plasma frequencies missed the measured ones by 13% in the median and were mostly too high, most of all in the magnets Fe and FeSn, at 1.7 and 2.6 times the measured."}, "notes": ["BoltzTraP2 interpolated the bands from 2822 irreducible k-points. The sums over the Fermi surface are at 300 K, without spin–orbit coupling. The plasma frequency is Drude's, unscreened. All electrons are taken to have one mean free path λ, which isn't calculated. Correlations that make electrons heavier are left out."], "values": {"plasma_frequency_eV": 3.92, "rms_fermi_velocity_1e5_m_per_s": 5.39, "resistivity_times_mean_free_path_1e-16_ohm_m2": 19.5, "lowest_plasma_frequency_eV": 2.3, "highest_plasma_frequency_eV": 5.12, "resistivity_times_mean_free_path_along_best_axis_1e-16_ohm_m2": 13.0, "resistivity_times_mean_free_path_along_worst_axis_1e-16_ohm_m2": 41.9}, "structure": {"cell": {"a": 11.922, "b": 4.265, "c": 6.793, "beta": 99.57}, "sites": [["Sr", "4i", 0.3296, 0, 0.2766], ["Zn", "4i", 0.4017, 0, 0.8113], ["Ga", "2a", 0, 0, 0], ["Ga", "4i", 0.0691, 0, 0.3769]], "relaxed_in": "r²SCAN", "starting_structure": "a calculated one from the Alexandria database"}, "ground_state": {"method": "r²SCAN", "program": "dft", "energy_above_hull_meV_per_atom": 118, "magnetic_order": "none"}, "notes_on_the_results": {"notes": ["The plasma frequency is 5.12 eV along b, 3.82 along c and 2.30 normal to the bc plane, with a root mean square of 3.92. On their own k-mesh, these sums have 0.49 states per eV and atom at the Fermi level.", "The resistivity times λ is 13.0 × 10⁻¹⁶ Ω m² along b, 18.7 at 2° from c and 41.9 at 2° from the normal to the bc plane, with a harmonic mean of 19.5."]}, "run_times": {"this_property": ["r²SCAN single point with band energies, 7 runs (7 atoms, 288 k-points): from 16 s (bands at 396 k-points) to 84 s (bands at 2,822 k-points) on 16 vCPUs (Intel Xeon), summing to 3.4 min.", "BoltzTraP2, band interpolation and Boltzmann transport, 4 runs (7 atoms, 5 bands): from 5 s (137 irreducible k-points) to 31 s (2,822 irreducible k-points) on 4 vCPUs (AMD EPYC), summing to 46 s.", "Together these used 58 vCPU-minutes."]}}